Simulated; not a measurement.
{"formula": "GdCu2Si2", "space_group": "I4/mmm", "property": "altermagnetism and spin splitting", "method": {"name": "r²SCAN", "program": "dft", "known_error": "Its classing of a given order agreed with a second analysis for all 137 antiferromagnets in our tests, so it is as sure as the calculated order and structure."}, "notes": ["In the calculated order, spins are opposed in half of the Gd–Gd pairs at 3.99 Å and in all at 5.64 Å. The real crystal's pattern can be another.", "The remaining notes are on the crystal's structure and ground state.", "r²SCAN can choose the wrong magnetic order in a metal."], "structure": {"cell": {"a": 3.991, "c": 9.901}, "sites": [["Gd", "2a", 0, 0, 0], ["Cu", "4d", 0, 0.5, 0.25], ["Si", "4e", 0, 0, 0.3807]], "relaxed_in": "r²SCAN", "starting_structure": "a calculated one from the Materials Project"}, "values": {"is_altermagnet": false, "largest_spin_moment_within_a_sphere_μB": 7.08}, "measured": ["Measured: ordered moment 7.2 μB (for Gd, give or take 0.4, at 2 K)."], "ground_state": {"method": "r²SCAN", "program": "dft", "energy_above_hull_meV_per_atom": 0, "magnetic_order": "antiferromagnetic"}, "notes_on_the_results": {"notes": ["It isn't an altermagnet, since a translation takes one spin's atoms to the other's, which makes the two spins' bands the same at every k-point. None of the orders that were searched is one."]}}